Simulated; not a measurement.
{"formula": "C12H26Cl4N2O2Pt", "space_group": "P-1", "property": "Bader charges", "method": {"name": "r²SCAN+rVV10, with Bader's analysis of the density", "program": "our DFT code", "known_error": "In our tests on over 100 crystals, our DFT code's and VASP's mean charges of an element differed by 0.01 e in the median, and by about 0.3 e at most, in perchlorates, where our DFT code's match a calculation with all the electrons."}, "notes": ["Sites are numbered by element in the order of the structure's list, and are given only where an element's atoms differ by 0.05 e or more.", "A Bader charge is not an oxidation state: in a salt it's usually smaller, and in an alloy it also counts how the atoms share the space.", "Our own script averages the atoms' charges, and gives any maximum of the density on a bond between two like atoms of a non-metal or metalloid to those atoms.", "The values leave out spin–orbit coupling.", "The remaining notes are on the crystal's structure and ground state.", "In a crystal of molecules, the gap in r²SCAN+rVV10 was typically 35 to 45% narrower than by G₀W₀ in our tests."], "caution": "The crystal's structure or ground state is in some doubt; see the notes after the results.", "structure": {"cell": {"a": 6.228, "b": 8.05, "c": 10.455, "alpha": 91.18, "beta": 106.13, "gamma": 107.02}, "sites": [["N", "2i", 0.1661, 0.1004, 0.8652], ["H", "2i", 0.0508, 0.3382, 0.4538], ["H", "2i", 0.1525, 0.1675, 0.2872], ["H", "2i", 0.1318, 0.0594, 0.4303], ["H", "2i", 0.2132, 0.8337, 0.5657], ["H", "2i", 0.171, 0.7168, 0.7026], ["H", "2i", 0.196, 0.5555, 0.2902], ["H", "2i", 0.2537, 0.4334, 0.8014], ["H", "2i", 0.3014, 0.209, 0.9102], ["H", "2i", 0.3109, 0.4829, 0.6476], ["H", "2i", 0.2838, 0.7843, 0.3358], ["H", "2i", 0.4287, 0.6523, 0.439], ["H", "2i", 0.4331, 0.7242, 0.1548], ["H", "2i", 0.5315, 0.5725, 0.8008], ["Pt", "1a", 0, 0, 0], ["C", "2i", 0.0319, 0.1039, 0.3418], ["C", "2i", 0.0834, 0.7697, 0.6154], ["C", "2i", 0.1466, 0.0544, 0.7426], ["C", "2i", 0.3877, 0.4562, 0.7493], ["C", "2i", 0.3462, 0.6711, 0.3357], ["C", "2i", 0.4823, 0.304, 0.7451], ["O", "2i", 0.2879, 0.1459, 0.678], ["Cl", "2i", 0.011, 0.7168, 0.9563], ["Cl", "2i", 0.3765, 0.0677, 0.1492]], "relaxed_in": "r²SCAN+rVV10", "starting_structure": "a measured one from the Crystallography Open Database"}, "values": {"mean_charges_e": {"N": -1.24, "H": 0.07, "Pt": 1.22, "C": 0.29, "O": -1.14, "Cl": -0.45}, "charges_of_unlike_sites_e": {"H1": 0.01, "H2": 0.08, "H3": 0.05, "H4": 0.02, "H5": 0.04, "H6": 0.04, "H7": 0.02, "H8": 0.44, "H9": 0.01, "H10": 0.03, "H11": 0.01, "H12": 0.07, "H13": 0.07, "C1": 0.03, "C2": -0.01, "C3": 1.38, "C4": -0.04, "C5": -0.01, "C6": 0.4}, "mean_basin_volumes_Å3": {"N": 12.8, "H": 6.6, "Pt": 13.7, "C": 8.6, "O": 13.0, "Cl": 30.3}}, "ground_state": {"method": "r²SCAN+rVV10", "program": "our DFT code", "energy_above_hull_meV_per_atom": 141, "magnetic_order": "none"}, "notes_on_the_results": {"notes": ["The basins leave out 3% of the cell, where the density is under 0.001 electrons per bohr³.", "The remaining notes are on the crystal's structure and ground state.", "The crystal's relaxation moved far from the starting structure.", "Its volume ends 6% smaller than in the measured structure from which it began. The calculation leaves out thermal and zero-point expansion."]}, "run_times": {"this_property": ["Our DFT code, r²SCAN+rVV10 single point with Bader charges (47 atoms, 90 k-points): 30 s on 16 vCPUs (AMD EPYC)."]}}